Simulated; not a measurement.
{"film": "amorphous InGaZnO₄ of low density (5.24 g/cm³)", "defect": "one added H", "method": "Plane-wave PAW DFT in VASP 6.6.1, with the potentials In_d, Ga_d_GW, Zn, O and H, at 450 eV, in a periodic amorphous cell of about 72 metal atoms, made self-consistent at the one k-point (¼, ¼, ¼). Each run begins with a rough one in PBEsol, which in a charged cell gives a BRMIX warning, as it starts from neutral atoms. Every run is a single point at a structure that r²SCAN relaxed in our DFT code, in a cell that a learned potential had quenched. A defect's structure is a minimum from a search about one site. It needn't be the lowest there, nor its charge the stable one. The cell has one defect for about 100 O, and a uniform background cancels any charge. Its O are matched to the perfect film's by the least movement, which also names any vacant site, and a distance from the defect is from the nearest of that site and its H. r²SCAN and LAK are meta-GGAs, and HSE06 is a screened hybrid. A shift is a core electron's binding energy, as XPS sees it, less its element's mean in the perfect cell. An initial-state shift has no hole, and is that of the depth of r²SCAN's 1s level, for the metals too. A shift with the hole comes from the cost in total energy of taking an electron from one atom's O 1s, In 3d, Ga 2p or Zn 2p shell and out of the cell, while the valence electrons relax, without spin, and the atoms and the other core electrons are held. That cost less the 1s level's depth is set against its mean over eight O, or two atoms of that metal, drawn at random from the perfect cell, and the difference is added to the initial-state shift. A defect's cell is aligned with the perfect one on the levels of the half of the atoms that lie furthest from the defect. The atoms described are any hydroxyl's O, the nearest metal to any H on metal and, where electrons are trapped, the nearby metal or pair of metals whose spheres gain most s electrons in r²SCAN. Beside an H, those must also match the metals that hold the electrons in our DFT code. If that leaves no O or no metal, the most changed one is added, which is that within 4 Å whose 1s level the defect moves most, up or down. In, Ga and Zn count as bonded to O within 2.65, 2.35 and 2.5 Å, and to H within 2.45, 2.2 and 2.25, and H to O within 1.3.", "film's_making": "The film is modelled by 8 cubic, periodic and stoichiometric cells of 168 atoms, with no surface and no hydrogen of their own. A learned potential cooled each from a melt, at 10 K/ps from 1,900 to 700 K, in a swollen box that it then released, which left it less dense, with wider voids. r²SCAN relaxed the cells to zero pressure, though a cube keeps a shear stress of about 1 GPa, and aged them: it put a vacancy (neutral, and +2) or a proton at each O, or a hydride beside each metal atom, relaxed, undid that and relaxed again, and kept any form that was over 0.04 eV lower with no O–O or metal–metal bond. A wider search can still find lower ones. A sputtered or ALD film isn't made so, and its structure may differ.", "known_errors": "An initial-state shift can have the wrong sign beside a defect: in our first 450 or so defects, r²SCAN's hole added 0.4 to 1.0 eV at a hydroxyl, and took 0.3 to 1.0 eV from a metal with trapped electrons, 0.2 ± 0.1 from a hydride's metal and 0.1 ± 0.2 from an O beside a vacancy. Beside a charged defect that was alone, with no free carriers, the shifts would be roughly 0.2 eV higher for each positive charge and lower for each negative one, which can be 100% of them, and that isn't added. The few drawn atoms leave the zero of the shifts with a hole unsure by about 0.04 eV, or 8% of a shift of 0.5 eV. In five defects' cells, a cutoff of 600 eV or four k-points moved r²SCAN's shifts by at most 0.01 eV, or 2% of their mean size. Between gases, such shifts were within about 5% of those of PySCF with all electrons, though each metal had only two or three gases. No larger cell was tried, and no second code has repeated a film.", "lab_check": "Against hydroxyls' measured O 1s shifts in eight crystalline hydroxides and oxyhydroxides, r²SCAN's were 14% (0.16 eV) off on average, mostly too small, which passes our bar of 25%. LAK's and HSE06's were 12% off. In amorphous InGaZnO₄, ZnGa₂O₄ and ZnAl₂O₄, seven separations of O 1s from a metal's line, less the same in that metal's own oxide, were 92% (0.23 eV) off in r²SCAN, which misses that bar, though the sources themselves scatter by 0.1 to 0.3 eV. The shifts of metal–metal bonds in GaSe and InSe had the right sign and were 33% too small, but are too few for a test. No shift at a vacancy or a hydride was checked.", "series": "XPS shifts: added H atoms in amorphous InGaZnO₄ of low density (5.24 g/cm³)", "cell": {"name": "cell 6, site 162", "atoms_with_no_defect": "In24 Ga24 Zn24 O96", "side_Å": 13.49, "film's_density_g/cm³": 5.24}, "charge": "−1", "hydrogen_is": "H on metal", "atoms_within_4_Å_of_the_defect_or_described_below,_by_their_numbers_in_this_cell,_xyz_in_Å": "H 168: 0.00 0.00 0.00; Ga 31: 0.33 -1.49 0.58; Zn 53: 1.39 0.37 -0.99; O 137: 0.49 -2.46 -0.95; O 162: 2.02 1.85 -0.01; O 101: 1.94 -1.46 1.43; O 136: -1.09 -2.11 1.55; O 75: -1.20 2.33 -1.14; O 157: 0.68 0.90 -2.68; O 96: -2.29 0.69 1.66; O 166: -1.58 -1.06 -2.75; In 16: -1.41 1.02 -2.85; Ga 29: -2.68 -1.14 1.70; In 20: -2.97 1.73 -0.11; O 117: 3.12 -0.71 -1.31; In 1: 0.75 3.36 -0.69; Ga 37: 3.49 -1.05 0.54; O 90: -3.62 -1.54 0.17; In 15: -0.24 -2.69 -2.88", "about_this_form": ["This form came from a search for H on metal, which usually isn't the lowest at this charge: in r²SCAN a hydroxyl beside a metal–metal bond is often lower."], "atoms": [{"line": "O 1s of atom 137", "is": "the most changed O within 4 Å", "neighbours_(and_how_many_O_each_metal_has)": "Ga at 1.82 Å (3 O), Ga at 1.94 Å (5 O), In at 2.08 Å (6 O)", "from_the_defect_Å": 2.68, "in_the_perfect_film": "Ga at 1.80 Å (4 O), Zn at 1.93 Å (4 O), In at 2.17 Å (6 O)", "moved_from_there_Å": 1.01, "initial-state_shift_in_r²SCAN_eV": -0.47, "of_which_the_change_from_the_perfect_film_eV": -0.53, "shift_with_the_hole_eV": {"r²SCAN": -0.4, "LAK": -0.38, "HSE06": -0.4}}, {"line": "Ga 2p of atom 31", "is": "the nearest metal to an H on metal", "neighbours": "O at 1.82, 1.82 and 1.83 Å; H at 1.63 Å; nearest metal Zn at 2.66 Å", "from_the_defect_Å": 1.63, "in_the_perfect_film": "O at 1.80, 1.80, 1.82 and 1.92 Å; nearest metal Ga at 2.90 Å", "moved_from_there_Å": 0.48, "initial-state_shift_in_r²SCAN_eV": 0.09, "of_which_the_change_from_the_perfect_film_eV": -0.07, "shift_with_the_hole_eV": {"r²SCAN": -0.04, "LAK": -0.05, "HSE06": -0.04}}], "other_atoms_within_4_Å": {"columns": "the atom (and its neighbours), its distance from the defect in Å, its initial-state shift in r²SCAN, and the change in that from the perfect film, in eV", "rows": ["Zn 53 (3 O and 1 H, was 4 O) 1.75 0.57 0.52", "O 162 (InZn2) 2.74 -0.55 -0.10", "O 101 (Ga2Zn) 2.82 -0.26 -0.27", "O 136 (Ga3) 2.84 0.45 -0.18", "O 75 (In4) 2.85 0.35 0.02", "O 157 (InGaZn) 2.91 0.02 0.09", "O 96 (InGa2) 2.91 0.39 -0.01", "O 166 (In3) 3.34 -0.31 0.02", "In 16 (5 O) 3.34 0.10 0.07", "Ga 29 (4 O) 3.37 -0.13 -0.05", "In 20 (5 O) 3.44 0.54 0.04", "O 117 (InGa2Zn) 3.46 0.98 0.11", "In 1 (5 O) 3.52 0.13 -0.01", "Ga 37 (4 O) 3.69 0.07 -0.04", "O 90 (InGaZn) 3.94 -0.18 -0.06", "In 15 (6 O) 3.95 -0.13 -0.22"]}, "initial-state_shifts_in_r²SCAN_of_the_cell's_96_O": {"mean_change_from_the_perfect_film_of_the_10_within_4_Å_eV": -0.09, "greatest_eV": {"here": 1.08, "at_the_same_sites_in_the_perfect_film": 1.04}, "number_over_+0.8_eV": {"here": 3, "at_the_same_sites_in_the_perfect_film": 4}}, "rough_addition_to_the_shifts_beside_the_defect_if_it_were_alone,_with_no_background_or_free_carriers,_as_a_point_charge_in_the_film's_calculated_static_permittivity_eV": -0.25, "mean_seconds_for_one_hole_on_16_vCPUs,_with_the_last_two_starting_from_r²SCAN's_orbitals": {"the start in PBEsol": 320, "r²SCAN": 476, "LAK": 607, "HSE06": 3353}, "run_times": ["r²SCAN ground state, with core levels and field gradients, in VASP, 2 runs (168 to 169 atoms): 827 to 920 s each on 16 vCPUs (AMD EPYC, Intel Xeon).", "single points with a core hole in r²SCAN, then LAK, then HSE06, in VASP, 2 runs (169 atoms): 4,204 to 5,312 s each on 16 vCPUs (AMD EPYC).", "LAK ground state, with core levels and field gradients, in VASP (169 atoms): 943 s on 16 vCPUs (AMD EPYC).", "HSE06 ground state, with core levels and field gradients, in VASP (169 atoms): 2,477 s on 16 vCPUs (Intel Xeon)."]}